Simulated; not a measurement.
{"formula": "Eu2SiSe4", "space_group": "P2_1/m", "property": "orbital make-up of the electronic states", "method": {"name": "r²SCAN+rVV10, with Löwdin's projections of the states", "program": "our DFT code", "known_error": "In our tests on 61 crystals, our DFT code and VASP agreed within 0.05 eV on a centre and 1 point on a share nine times in ten, but another choice of orbitals often changes a share by 10 to 60% of itself, and typically moves a centre by 0.1 eV, or by 0.3 for an early metal's d and 0.7 for a metal's p."}, "notes": ["Our DFT code projects the states on free atoms' orbitals, made orthogonal by Löwdin's method, and our own script averages over energy, so counts and shares are approximate.", "A shell's centre is the mean energy of the middle 80% of its filled states, over all its element's atoms, and its marks are the means around their 10% and 90% points. Its count includes its share of the bonds, so a formally empty shell has one too.", "Energies are from the valence-band top, and states are counted down to −12 eV, or −17 for Eu 5d, Si 3p and Se 4p. A shell may have gaps between its marks, so its centre is a mean and needn't be a level. Weight in a distant band can pull a mark far out, and the centre too.", "The shares of the highest filled and the lowest empty state are means over any states that are degenerate with them. Those within 0.3 eV can differ, since a flatter band nearby can outweigh that state.", "The rest of the states lies in shells that aren't named, such as most elements' outer s, or in no orbital, as between the atoms. Most metals' empty p shells aren't projected on, so their neighbours' counts and shares take in part of that weight.", "The d shell of Eu is wide enough to take in part of the neighbours' states, so its weight in the filled states can be too high.", "These states are calculated without spin–orbit coupling, which would split Eu 4f and Se 4p.", "The remaining notes are on the crystal's structure and ground state.", "r²SCAN can make the volume of a compound of divalent Eu 5% too small.", "r²SCAN puts europium's filled 4f states too high, so the real gap may be much wider than r²SCAN's.", "r²SCAN+rVV10 can choose the wrong magnetic order, or give one to a crystal that really has none."], "caution": "The crystal's structure or ground state is in some doubt; see the notes after the results.", "values": {"filled_shells": {"Eu 5d": {"electrons_per_atom": 1.3, "centre_eV": null, "lower_mark_eV": null, "upper_mark_eV": -2.6}, "Eu 4f": {"electrons_per_atom": 7.0, "centre_eV": -0.23, "lower_mark_eV": -0.4, "upper_mark_eV": -0.1}, "Si 3p": {"electrons_per_atom": 2.3, "centre_eV": null, "lower_mark_eV": null, "upper_mark_eV": -4.8}, "Se 4p": {"electrons_per_atom": 4.6, "centre_eV": -4.0, "lower_mark_eV": -6.5, "upper_mark_eV": -2.6}}, "shares_within_0.3_eV_of_the_valence_band_top_percent": {"Eu 4f": 98, "Se 4p": 1, "Eu 5d": 1}, "shares_within_0.3_eV_of_the_conduction_band_bottom_percent": {"Eu 5d": 65, "Eu 4f": 11, "Se 4p": 9, "Si 3p": 5, "the rest": 10}, "shares_of_the_highest_filled_state_percent": {"Eu 4f": 93, "Se 4p": 6, "Eu 5d": 1}, "shares_of_the_lowest_empty_state_percent": {"Eu 5d": 70, "Eu 4f": 12, "Se 4p": 7, "Si 3p": 5, "the rest": 6}, "other_spins_edge_below_the_valence_band_top_eV": 1.89, "other_spins_edge_above_the_conduction_band_bottom_eV": 0.46, "top_and_bottom_have_opposite_spins": false}, "structure": {"cell": {"a": 6.822, "b": 6.859, "c": 8.308, "beta": 107.9}, "sites": [["Eu", "2e", 0.2262, 0.25, 0.0553], ["Eu", "2e", 0.2614, 0.25, 0.5662], ["Si", "2e", 0.7759, 0.25, 0.1984], ["Se", "2e", 0.5867, 0.25, 0.3806], ["Se", "2e", 0.6006, 0.25, 0.9188], ["Se", "4f", 0.0022, 0.0046, 0.7414]], "relaxed_in": "r²SCAN+rVV10", "starting_structure": "a calculated one from the Open Quantum Materials Database"}, "ground_state": {"method": "r²SCAN+rVV10", "program": "our DFT code", "energy_above_hull_meV_per_atom": 60, "magnetic_order": "ferromagnetic", "kind_of_order_is_decided_in_this_method": false}, "notes_on_the_results": {"notes": ["Part of Eu 5d lies far down, among the s bands, which pull its lower mark down to −14.5 eV, and can pull its centre too, which comes out at −5.63 eV, so neither is given as a value.", "Part of Si 3p lies far down, among the s bands, which pull its lower mark down to −14.3 eV, and can pull its centre too, which comes out at −7.78 eV, so neither is given as a value.", "The remaining notes are on the crystal's structure and ground state.", "Learned potentials relaxed some other structures of this formula and put them higher, and DFT didn't calculate them, so one may still be lower.", "The magnetic order is undecided, since the lowest states are too close to rank with confidence.", "The gap depends on the order: in r²SCAN+rVV10 and on the same k-points, another state, with opposed spins and no net moment, has a gap that is 0.18 eV wider."]}, "run_times": {"this_property": ["Our DFT code, r²SCAN+rVV10 single point with density of states (14 atoms, 100 k-points, 504-point k-mesh for the density of states, spin-polarised): 2.6 min on 16 vCPUs (Intel Xeon)."]}}